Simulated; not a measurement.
{"formula": "CoMnN2", "space_group": "I-42d", "property": "magnetic ordering temperature, exchange couplings and magnons", "method": {"name": "r²SCAN linear response, with a classical Monte Carlo", "program": "The DFT code and UppASD 6.0.2"}, "notes": ["The spins are turned slightly, with all the electrons free to relax, and the energy is mapped on E = −Σ J e·e over pairs of unit vectors, so a positive J favours parallel spins.", "The response is on a k-mesh of 1,024 points, with 92 empty bands and a smearing of 0.1 eV.", "The Curie–Weiss temperature is much rougher than an ordering temperature, and can have the wrong sign where couplings compete.", "A coupling's neighbours are the number of such pairs that an atom of its first site has, on average.", "The remaining notes are on the crystal's structure and ground state.", "r²SCAN can give a metal moments that are too large, or that the real one lacks, and can choose the wrong order.", "r²SCAN puts the magnetic metals Cr, Fe and Co too low in energy beside many of their compounds, so this crystal's energy above the hull may be too high."], "structure": {"cell": {"a": 4.33, "c": 8.751}, "sites": [["Co", "4a", 0, 0, 0], ["Mn", "4b", 0, 0, 0.5], ["N", "8d", 0.2638, 0.25, 0.125]], "relaxed_in": "r²SCAN", "starting_structure": "a calculated one from the Alexandria database"}, "values": {"curie_temperature_K": 1160, "mean_field_temperature_K": 1600, "curie_weiss_temperature_K": -1510, "model_keeps_the_order": true, "magnon_bandwidth_meV": 516, "mean_spins_with_what_they_induce_μB": {"Co": 2.4, "Mn": 2.39}, "chief_couplings": [{"pair": "Co–Mn", "distance_Å": 3.06, "neighbours": 4, "spins": "opposed", "J_meV": -48.6}, {"pair": "Co–Mn", "distance_Å": 3.08, "neighbours": 4, "spins": "opposed", "J_meV": -56.4}, {"pair": "Co–Mn", "distance_Å": 4.38, "neighbours": 2, "spins": "opposed", "J_meV": 5.5}, {"pair": "Co–Co", "distance_Å": 3.08, "neighbours": 4, "spins": "parallel", "J_meV": -13.1}, {"pair": "Mn–Mn", "distance_Å": 3.08, "neighbours": 4, "spins": "parallel", "J_meV": 29.5}, {"pair": "Mn–Mn", "distance_Å": 4.33, "neighbours": 4, "spins": "parallel", "J_meV": -7.8}]}, "ground_state": {"method": "r²SCAN", "program": "dft", "energy_above_hull_meV_per_atom": 52, "magnetic_order": "ferrimagnetic"}, "notes_on_the_results": {"notes": ["In this calculation it is a metal. The moment on N (0.18 μB) counts as induced, and not as a spin.", "All of one atom's couplings add up to: Co +341, Mn +475 meV. In such a sum each counts as positive where it favours this order. The model fades them out between 7 and 14 Å, and each sum is of the faded ones, though the chief couplings are given whole. In the model, parallel spins lie 400 meV per spin above this order, with the structure held.", "In the model this order is stable against every small turn, so no spiral, canting or other order lies lower.", "The magnons are from linear spin-wave theory without anisotropy, and long waves travel at 84 km/s. The higher magnons would be broadened by the electrons' spin flips."]}, "run_times": {"this_property": ["r²SCAN single point (8 atoms, 200 k-points, spin-polarised, light settings): 8 s on 4 vCPUs (AMD EPYC).", "r²SCAN single point with exchange couplings (8 atoms, 1,024 k-points, spin-polarised): 18 min on 16 vCPUs (AMD EPYC).", "UppASD, classical Heisenberg Monte Carlo temperature scan with the model's ground state and spin waves (4 spins and 1,108 couplings per cell, supercells of some thousands of spins): 31 s on 16 vCPUs (AMD EPYC).", "Together these used 4.8 vCPU-hours."]}}